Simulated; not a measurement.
{"formula": "C4H6O2S4", "space_group": "P-1", "property": "spin–orbit splittings at the band edges", "method": {"name": "r²SCAN with spin–orbit coupling", "program": "dft", "known_error": "In our tests on 11 semiconductors with no atom heavier than tellurium, r²SCAN's split-off energies were typically 5% under the measured ones (in Carrier and Wei, arXiv:cond-mat/0403409), while its gaps are usually too narrow, and its spin splittings have had only one test against measurement (Sakano et al., arXiv:1205.3005)."}, "notes": ["The bands, and so the gap, were made self-consistent with spin–orbit coupling, with no atom moved.", "The crystal has an inversion, which with time reversal keeps every level twofold, so no band's spins are split.", "Coordinates of k are in the reciprocal axes of the conventional cell.", "The remaining notes are on the crystal's structure and ground state.", "In a crystal of molecules, the gap in r²SCAN+rVV10 was typically 35 to 45% narrower than by G₀W₀ in our tests."], "structure": {"cell": {"a": 5.252, "b": 8.639, "c": 9.753, "alpha": 110.97, "beta": 92.48, "gamma": 100.9}, "sites": [["C", "2i", 0.0253, 0.1742, 0.2562], ["C", "2i", 0.2258, 0.5911, 0.7654], ["C", "2i", 0.3559, 0.7237, 0.4321], ["C", "2i", 0.4402, 0.2621, 0.8114], ["H", "2i", 0.0645, 0.5346, 0.8112], ["H", "2i", 0.1956, 0.5389, 0.6449], ["H", "2i", 0.1826, 0.7578, 0.3961], ["H", "2i", 0.338, 0.5867, 0.3858], ["H", "2i", 0.4089, 0.5705, 0.8047], ["H", "2i", 0.3872, 0.7701, 0.5524], ["O", "2i", 0.186, 0.2952, 0.3397], ["O", "2i", 0.3607, 0.6362, 0.1238], ["S", "2i", 0.0958, 0.9684, 0.2219], ["S", "2i", 0.2042, 0.2043, 0.9235], ["S", "2i", 0.2648, 0.8188, 0.8344], ["S", "2i", 0.357, 0.1697, 0.6191]], "relaxed_in": "r²SCAN+rVV10", "starting_structure": "a measured one from the Crystallography Open Database"}, "values": {"r²SCAN_gap_without_the_coupling_eV": 3.68, "r²SCAN_gap_with_the_coupling_eV": 3.68, "valence_top_at": "near k = (0.42, 0.17, 0.08)", "conduction_bottom_at": "zone-boundary point k = (0.5, 0, −0.5)", "valence_spin_splitting_meV": 0, "valence_spin_splitting_coefficient_α_eV_Å": 0, "conduction_spin_splitting_meV": 0, "conduction_spin_splitting_coefficient_α_eV_Å": 0}, "ground_state": {"method": "r²SCAN+rVV10", "program": "dft", "energy_above_hull_meV_per_atom": 158, "magnetic_order": "none"}, "notes_on_the_results": {"notes": ["Without the coupling, neither edge is a threefold level that lies clear of the other bands, so no split-off energy is given."]}, "run_times": {"this_property": ["r²SCAN single point, 2 runs (32 atoms): 5 s (30 k-points) and 11 s (96 k-points) on 16 vCPUs (AMD EPYC).", "r²SCAN single point with band energies, 3 runs (32 atoms, 30 k-points): from 5 s (bands at 15 k-points) to 8 s (bands at 37 k-points) on 16 vCPUs (AMD EPYC), summing to 19 s.", "r²SCAN+SOC single point with band energies (32 atoms, 30 k-points, with a search for the band edges over many further k-points): 13 s on 16 vCPUs (AMD EPYC).", "Together these used 13 vCPU-minutes."]}}